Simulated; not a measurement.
{"formula": "GaN", "space_group": "P6_3mc", "property": "a dopant's or impurity's charge states, levels and formation energy", "of": {"defect": "interstitial Ar"}, "series": ["Guests between the atoms in GaN (P6_3mc)", "Ar between the atoms in different crystals"], "results": {"r²SCAN": {"method": {"name": "r²SCAN supercell at one k-point, searched from several starting structures in PBEsol, corrected for its size, and set against HSE06's band edges, with the energies of the states that are stable or nearly so from a larger supercell of 140 atoms", "program": "VASP 6.6.1 for the supercells and the alignment of the band edges, and our DFT code for the host's permittivities, gap in HSE06 and competing phases, with our own scripts for the search, the relaxations and the size correction", "known_error": "As it's run here, against 10 measured levels of interstitials (all in Si or Ge), this method was 0.08 eV off on average, or 7% of the gap (18% at worst), where guessing mid-gap is 27% off. Any that it didn't find in the gap (2) count as at its edge. That passed our mark. The tests of the method as it's run here weren't blind: the calculation, and our rules for which values count, were refined after results on those cases had been seen, though nothing was fitted to them. Formation energies were checked only for 8 interstitial 3d metals in Si, and were 0.43 eV (16%) from measured ones on average, and mostly too low.", "formation_energies": "They are VASP's, all lowered by 0.12 eV, which is our DFT code's difference from it on single points at a charge of 0, each with its own elements. That is because VASP's PAW files here are lighter."}, "values": {"host_band_gap_in_HSE06_eV": 3.21, "stable_charges": [2, 1, 0], "transition_levels": [{"charges": "+2/+1", "above_valence_band_eV": 0.56, "below_conduction_band_eV": 2.66}, {"charges": "+1/0", "above_valence_band_eV": 1.47, "below_conduction_band_eV": 1.75}], "formation_energy_with_fermi_level_at_valence_band_top_eV": {"+2": 7.89, "+1": 8.45, "0": 9.91}, "formation_energy_with_fermi_level_in_mid_gap_eV": 9.91, "growth_for_these_energies": {"favours_the_defect": "most", "chemical_potentials_from_elements_at_0_K_eV": {"Ar": 0.0}, "in_equilibrium_with": ["elemental Ar"]}, "unpaired_electrons": {"+2": 0, "+1": 1, "0": 0}, "capture_of_a_carrier": {"charge_before": 1, "captures": "electron", "zero_phonon_line_eV": 1.75, "relaxation_energy_eV": 0.92, "mean_phonon_energy_meV": 63, "huang_rhys_factor": 14.6, "classical_barrier_to_nonradiative_capture_eV": 0.18, "emission_peak_if_radiative_eV": 0.82, "emission_width_at_300_K_eV": 0.62}}, "bader_charges": {"method": "Bader's partition of r²SCAN's density in our DFT code, on VASP's structures and spins, in units of e. They are usually much smaller than formal charges.", "by_the_cell's_charge": {"+2": {"guest": -0.07, "nearest_neighbours": [{"element": "Ga", "count": 3, "mean_charge": 1.67, "in_the_perfect_crystal": 1.67}, {"element": "N", "count": 3, "mean_charge": -1.47, "in_the_perfect_crystal": -1.67}]}, "+1": {"guest": -0.05, "nearest_neighbours": [{"element": "Ga", "count": 3, "mean_charge": 1.67, "in_the_perfect_crystal": 1.67}, {"element": "N", "count": 3, "mean_charge": -1.53, "in_the_perfect_crystal": -1.67}]}, "0": {"guest": -0.09, "nearest_neighbours": [{"element": "Ga", "count": 1, "mean_charge": 1.69, "in_the_perfect_crystal": 1.67}, {"element": "N", "count": 3, "mean_charge": -1.66, "in_the_perfect_crystal": -1.67}]}}}, "second_code": {"method": "Our DFT code repeated the stable states in r²SCAN as single points on VASP's structures and spins, with its own PAW files and its own energies of the elements. It then searched each for a lower electronic state, with the spin free and the atoms held. The structures, the band edges, any change in a larger supercell and any hydrogen-like estimate are taken from the first calculation, so those aren't checked.", "levels_above_valence_band": {"(+2/+1)": {"VASP_eV": 0.56, "dft_eV": 0.61, "difference_as_percent_of_the_gap": 1.7}, "(+1/0)": {"VASP_eV": 1.47, "dft_eV": 1.45, "difference_as_percent_of_the_gap": -0.6}}, "formation_energy_from_the_elements_in_mid_gap": {"VASP_eV": 10.03, "dft_eV": 9.91, "difference_as_percent": -1.1}, "search_by_charge": {"+2": "It found no state more than 0.05 eV lower.", "+1": "It found no state more than 0.05 eV lower.", "0": "It found no state more than 0.05 eV lower."}}, "g0w0": {"method": "Our DFT code ran G₀W₀ from r²SCAN, without spin–orbit coupling, on the host's own cell, with a k-mesh of 5×5×3, and on the defect's closed shells, with the supercell's 72 sites and one k-point. A closed shell's quasiparticle gives the level with the atoms held, and our own code corrects that for the cell's size, taking its charge as a point. VASP's energy of the relaxation that follows is added where an electron leaves, and subtracted where one arrives. A level that takes several electrons at once is the mean of its steps. These levels weren't converged in the cell's size or checked against measurements, and a d or f level can depend strongly on the functional from which G₀W₀ starts.", "host's_gap_eV": 3.54, "levels": {"(+1/0)": {"r²SCAN's_level_as_percent_of_HSE06's_gap": 46, "G₀W₀'s_level_above_its_valence_band_eV": 1.39, "as_percent_of_its_gap": 39, "steps": [{"from_charge": 0, "to_charge": 1, "G₀W₀'s_level_with_the_atoms_held_eV": 0.6, "r²SCAN's_relaxation_energy_eV": 0.71, "change_in_a_larger_supercell_eV": 0.08}]}}}}, "HSE06": {"method": {"name": "HSE06 supercell at one k-point, with the atoms relaxed from where r²SCAN left them after a search in PBEsol, and corrected for its size, with r²SCAN's changes of energy in a larger supercell of 140 atoms", "program": "Our DFT code, after the semilocal runs in VASP 6.6.1, with our own scripts for the search, the relaxations and the size correction", "known_error": "As it's run here, against 9 measured levels of interstitials (all in Si or Ge), this method was 0.13 eV off on average, or 12% of the gap (28% at worst), where guessing mid-gap is 26% off. Any that it didn't find in the gap (2) count as at its edge. That missed our pass mark, since it lacked over a fifth of the levels. It gave no value for 1 more. The tests of the method as it's run here weren't blind: the calculation, and our rules for which values count, were refined after results on those cases had been seen, though nothing was fitted to them."}, "values": {"host_band_gap_eV": 3.21, "stable_charges": [2, 1, 0], "transition_levels": [{"charges": "+2/+1", "above_valence_band_eV": 0.72, "below_conduction_band_eV": 2.5}, {"charges": "+1/0", "above_valence_band_eV": 1.37, "below_conduction_band_eV": 1.84}], "capture_of_a_carrier": {"charge_before": 1, "captures": "electron", "zero_phonon_line_eV": 1.84, "relaxation_energy_eV": 1.05, "mean_phonon_energy_meV": 65, "huang_rhys_factor": 16.2, "classical_barrier_to_nonradiative_capture_eV": 0.15, "emission_peak_if_radiative_eV": 0.79, "emission_width_at_300_K_eV": 0.67}}}, "DD-RSH-CAM": {"method": {"name": "DD-RSH-CAM supercell at one k-point, with the atoms relaxed from where r²SCAN left them after a search in PBEsol, and corrected for its size, with r²SCAN's changes of energy in a larger supercell of 140 atoms", "program": "Our DFT code, after the semilocal runs in VASP 6.6.1, with our own scripts for the search, the relaxations and the size correction", "known_error": "As it's run here, against 9 measured levels of interstitials (all in Si or Ge), this method was 0.23 eV off on average, or 20% of the gap (54% at worst), and mostly too high, where guessing mid-gap is 26% off. Any that it didn't find in the gap (2) count as at its edge. That missed our pass mark, since it lacked over a fifth of the levels. It gave no value for 1 more. The tests of the method as it's run here weren't blind: the calculation, and our rules for which values count, were refined after results on those cases had been seen, though nothing was fitted to them."}, "values": {"host_band_gap_eV": 3.63, "stable_charges": [2, 1, 0], "transition_levels": [{"charges": "+2/+1", "above_valence_band_eV": 0.98, "below_conduction_band_eV": 2.66}, {"charges": "+1/0", "above_valence_band_eV": 1.83, "below_conduction_band_eV": 1.81}], "capture_of_a_carrier": {"charge_before": 0, "captures": "hole", "zero_phonon_line_eV": 1.83, "relaxation_energy_eV": 0.92, "mean_phonon_energy_meV": 61, "huang_rhys_factor": 15.1, "classical_barrier_to_nonradiative_capture_eV": 0.23, "emission_peak_if_radiative_eV": 0.91, "emission_width_at_300_K_eV": 0.61}}}}, "agreement": "The functionals r²SCAN, HSE06 and DD-RSH-CAM agree that this defect can turn positive (a donor level), and that it is stable at a charge of +2, +1 and 0. A level counts here however deep it is, and needn't dope the crystal. Of the levels that can be compared, (+2/+1) differs most: r²SCAN, HSE06 and DD-RSH-CAM put it 17%, 22% and 27% of the way up their gaps, and differ by 10% of the gap. These results aren't independent: the hybrids start from r²SCAN's structures and spins, or from each other's, and try no other charge, and r²SCAN takes HSE06's band edges.", "formation_energy_from_the_elements_in_mid_gap": {"about": "The guest comes from its element at 0 K, and any atom that it replaces returns to its own, so no compound limits their chemical potentials. The Fermi level is in the middle of HSE06's gap, and each method has its own lowest charge there. The elements have r²SCAN's structures and magnetic orders in each method, but for weak moments and moves worth under 0.05 eV, and any change that r²SCAN found in a larger supercell is added in each. Unless it's noted otherwise, the r²SCAN and rev-vdW-DF2 values are VASP's, shifted by our DFT code's difference from it on single points in r²SCAN. The HSE06 value comes from the same code and supercells as its levels, with no dispersion forces. The rev-vdW-DF2 value comes from single points in VASP on r²SCAN's structures and spins, at each charge within 0.5 eV of the lowest in r²SCAN. HSE06's and rev-vdW-DF2's formation energies haven't been checked against measurements.", "r²SCAN": {"program": "VASP, shifted towards our DFT code", "charge": 0, "energy_eV": 9.91}, "HSE06": {"program": "our DFT code", "charge": 0, "energy_eV": 10.08, "by_charge_with_fermi_level_at_valence_band_top_eV": {"+2": 8.0, "+1": 8.71, "0": 10.08}}, "rev-vdW-DF2": {"program": "VASP, shifted towards our DFT code", "charge": 0, "energy_eV": 9.56}, "agreement": {"on_the_sign": "they agree", "spread_eV": 0.52, "spread_as_percent_of_the_mean_size": 5}}, "explaining_quantities": {"about": "These are for the first supercell, and the charges that came out stable, except those whose energy is only an estimate. Each functional relaxes from the last one's structure, and stops once it's predicted to gain under 8 meV more (16 in r²SCAN, after its first step), so distances may be a few hundredths of an Å off its own minimum, or still the last one's. One k-point can split bonds that should be equal, by as much as 6% for a soft centre in a narrow gap, and so a splitting of that size doesn't show a real distortion. A guest's move off its site may be false too. Orbitals are Kohn–Sham ones at the supercell's one k-point, which misses the band edges, and count from that functional's own valence-band top with no correction for the cell's charge, so they aren't transition levels. The nearest atoms needn't all be bonded.", "host_band_edges_on_r²SCAN's_structure_with_the_mean_potentials_aligned": {"r²SCAN": {"valence_band_top_eV": 0.0, "conduction_band_bottom_eV": 2.33}, "HSE06": {"valence_band_top_eV": -0.56, "conduction_band_bottom_eV": 2.65}}, "host_static_permittivity_in_r²SCAN_principal_values": [9.6, 9.6, 10.6], "r²SCAN": {"moments_and_shares": "within VASP's atomic spheres", "by_charge": {"+2": {"nearest_atoms_Å": {"Ga": [2.28, 2.46, 2.46], "N": [2.38, 2.65, 2.66, 2.8, 2.8]}, "largest_move_of_a_host_atom_Å": 1.52, "the_cell's_moment_μB": 0, "highest_filled_orbital": {"eV": -0.04, "percent_on_the_guest": 1}, "lowest_empty_orbital": {"eV": 3.12, "percent_on_the_guest": 1}}, "+1": {"nearest_atoms_Å": {"N": [2.15, 2.55, 2.55], "Ga": [2.21, 2.56, 2.56]}, "largest_move_of_a_host_atom_Å": 1.11, "the_cell's_moment_μB": 1, "moment_on_the_guest_μB": 0.11, "highest_filled_orbital": {"eV": -0.12, "percent_on_the_guest": 9}, "lowest_empty_orbital": {"eV": 1.65, "percent_on_the_guest": 13}}, "0": {"nearest_atoms_Å": {"Ga": [2.13, 2.64, 2.65], "N": [2.25, 2.59, 2.6]}, "largest_move_of_a_host_atom_Å": 1.2, "the_cell's_moment_μB": 0, "highest_filled_orbital": {"eV": 0.64, "percent_on_the_guest": 9}, "lowest_empty_orbital": {"eV": 3.35, "percent_on_the_guest": 0}}}}, "HSE06": {"moments_and_shares": "Hirshfeld's and Voronoi's, in our DFT code", "by_charge": {"+2": {"nearest_atoms_Å": {"Ga": [2.31, 2.45, 2.45, 2.85], "N": [2.36, 2.67, 2.67, 2.79, 2.79]}, "largest_move_of_a_host_atom_Å": 1.54, "the_cell's_moment_μB": 0, "highest_filled_orbital": {"eV": 0.03, "percent_on_the_guest": 1}, "lowest_empty_orbital": {"eV": 4.03, "percent_on_the_guest": 1}}, "+1": {"nearest_atoms_Å": {"N": [2.12, 2.55, 2.55], "Ga": [2.22, 2.55, 2.55]}, "largest_move_of_a_host_atom_Å": 1.11, "the_cell's_moment_μB": 1, "moment_on_the_guest_μB": 0.11, "highest_filled_orbital": {"eV": -0.15, "percent_on_the_guest": 7}, "lowest_empty_orbital": {"eV": 2.62, "percent_on_the_guest": 11}}, "0": {"nearest_atoms_Å": {"Ga": [2.14, 2.63, 2.63], "N": [2.23, 2.6, 2.61]}, "largest_move_of_a_host_atom_Å": 1.2, "the_cell's_moment_μB": 0, "highest_filled_orbital": {"eV": 0.61, "percent_on_the_guest": 7}, "lowest_empty_orbital": {"eV": 4.24, "percent_on_the_guest": 1}}}}, "DD-RSH-CAM": {"moments_and_shares": "Hirshfeld's and Voronoi's, in our DFT code", "by_charge": {"+2": {"nearest_atoms_Å": {"Ga": [2.31, 2.45, 2.45, 2.86], "N": [2.36, 2.67, 2.67, 2.79, 2.79]}, "largest_move_of_a_host_atom_Å": 1.54, "the_cell's_moment_μB": 0, "highest_filled_orbital": {"eV": 0.04, "percent_on_the_guest": 1}, "lowest_empty_orbital": {"eV": 4.55, "percent_on_the_guest": 1}}, "+1": {"nearest_atoms_Å": {"N": [2.12, 2.55, 2.55], "Ga": [2.22, 2.55, 2.55]}, "largest_move_of_a_host_atom_Å": 1.1, "the_cell's_moment_μB": 1, "moment_on_the_guest_μB": 0.11, "highest_filled_orbital": {"eV": -0.22, "percent_on_the_guest": 5}, "lowest_empty_orbital": {"eV": 3.53, "percent_on_the_guest": 11}}, "0": {"nearest_atoms_Å": {"Ga": [2.14, 2.63, 2.63], "N": [2.23, 2.59, 2.6]}, "largest_move_of_a_host_atom_Å": 1.19, "the_cell's_moment_μB": 0, "highest_filled_orbital": {"eV": 0.58, "percent_on_the_guest": 8}, "lowest_empty_orbital": {"eV": 4.76, "percent_on_the_guest": 1}}}}}, "structure": {"host": {"relaxed_in": "r²SCAN", "relaxed_by": "our DFT code", "cell": {"a": 3.184, "c": 5.184}, "sites": [["Ga", "2b", "1/3", "2/3", 0], ["N", "2b", "1/3", "2/3", 0.3768]], "starting_structure": "a calculated one from the Materials Project"}, "defect_in_r²SCAN": {"supercell_vectors_Å": [[9.552, 0.0, 0.0], [4.776, 8.272, 0.0], [0.0, 0.0, 10.369]], "the_16_nearest_atoms_from_the_guest_by_charge_Å": {"+2": [["Ga", 0.0, 0.45, -2.24], ["N", -0.01, 1.11, 2.1], ["Ga", -1.73, -0.38, 1.7], ["Ga", 1.73, -0.41, 1.7], ["N", -1.67, -0.49, -2.01], ["N", 1.67, -0.49, -2.01], ["N", 1.57, -2.17, 0.79], ["N", -1.59, -2.16, 0.79], ["Ga", -0.01, 2.65, 1.13], ["Ga", 1.6, -2.26, -1.21], ["Ga", -1.61, -2.26, -1.21], ["N", 0.0, 2.35, -1.94], ["N", 3.14, 0.49, 0.75], ["N", -3.16, 0.49, 0.75], ["Ga", 3.16, 0.46, -1.23], ["Ga", -3.17, 0.46, -1.23]], "+1": [["N", -0.68, -0.39, 2.0], ["Ga", -0.59, -0.34, -2.1], ["N", -0.62, 1.61, -1.88], ["N", 1.09, -1.34, -1.88], ["Ga", 1.08, -1.37, 1.87], ["Ga", -0.64, 1.62, 1.87], ["N", 2.55, -0.39, 0.98], ["N", 0.94, 2.4, 0.98], ["Ga", 2.59, -0.39, -1.02], ["Ga", 0.96, 2.43, -1.03], ["N", -2.21, -1.28, -1.75], ["Ga", -2.31, -1.33, 1.75], ["Ga", 2.57, 1.48, 1.58], ["N", 2.56, 1.48, -1.6], ["N", -2.18, 2.38, 0.96], ["N", 0.97, -3.08, 0.96]], "0": [["Ga", 0.02, 0.28, -2.12], ["N", 0.01, 0.31, 2.23], ["N", -1.69, -0.68, -1.84], ["N", 1.71, -0.68, -1.83], ["Ga", -1.65, -0.65, 1.95], ["Ga", 1.67, -0.65, 1.95], ["N", 0.01, 2.19, -1.76], ["Ga", 0.01, 2.19, 1.91], ["Ga", -1.6, -2.42, -0.95], ["Ga", 1.62, -2.42, -0.95], ["N", -1.59, -2.41, 1.03], ["N", 1.6, -2.41, 1.04], ["Ga", -3.13, 0.27, -0.95], ["Ga", 3.16, 0.27, -0.95], ["N", -3.13, 0.28, 1.03], ["N", 3.14, 0.28, 1.03]]}}}, "notes": {"on all the methods": ["Where this defect is positive, the Ar atom itself probably stays neutral, and the carriers lie mostly on the host's atoms, so those levels aren't Ar's own. It wasn't tested whether the same distortion would hold them without the Ar, and no barrier to it was calculated.", "Charges from +2 to −2 were calculated, in a supercell of 72 atoms whose images lie 9.6 Å apart. There, at one mean-value k-point, away from Γ, VASP relaxed 56 defect structures with PBEsol, and then, with r²SCAN, the best at each charge that the defect held. A relaxation stops, often at its first step in the second functional, once it is predicted to gain under 4 meV more in the first or 8 meV in the second (16 after its first step), and that gain is counted. One that runs out of steps may have up to 50 meV left. The size correction (after Kumagai and Oba) uses a static permittivity of 9.6 to 10.6 by axis. Of the structures in PBEsol, 36 began from random places, at charges of +2, +1 and 0. Where PBEsol left other forms near the best there, the lowest few were relaxed in r²SCAN too. That stage, with its finds carried to nearby charges, lowered the first supercell's own state by 1.03 eV at +2, 1.31 eV at +1 and 1.34 eV at 0. Since the first supercell's size can decide between close structures, one more of them, at a charge of 0, was relaxed in r²SCAN in a larger one too. No clearly lower state came of that.", "Only its likeliest places and some random ones were calculated, so a lower one may have been missed.", "A guest that takes a host atom's site, and leaves that atom between the others, can count as this defect too, but the search often misses such forms. The values aren't compared with those of the two as separate defects, which may cost less.", "Only the nearest neighbours are listed, so longer bonds may be left out.", "Every value leaves out spin–orbit coupling, which in r²SCAN hardly changes the host's gap.", "The host was relaxed with its symmetry kept. On a coarser k-mesh that both codes took, VASP's gap with the supercell's PAW files differs from our DFT code's in HSE06 by −0.009 eV (−0.3%), and in DD-RSH-CAM by −0.003 eV (−0.1%).", "DD-RSH-CAM's share of exact exchange comes from the electronic permittivity in r²SCAN, and wasn't made self-consistent. Fitted to the screening in the random-phase approximation on r²SCAN's bands, its inverse range is 1.44 Å⁻¹.", "The search can still miss a lower structure. In 91 settled defects of a random sample, twelve further random starting structures at each charge that they held lowered the least energy at some Fermi level by over 0.1 eV in 11, in r²SCAN's first supercell. The median of those falls was 0.4 eV (17% of the gap), and the largest 1.9 eV. Counting unstable charges too, 27 of 424 states fell by over 0.1 eV. This record's values include no such further random structures.", "To scale any error here, 0.1 eV is 3.1% of this crystal's gap in HSE06. The tests and other runs of ours that the methods' notes cite mostly used earlier builds of the programs."], "on r²SCAN": ["Aligned by the mean electrostatic potential, HSE06's valence-band top lies 0.56 eV below r²SCAN's, and its conduction-band bottom 0.32 eV above r²SCAN's, whose gap is 2.33 eV with the supercell's settings. Unless it is said below, a deep level stays put while those edges move, so its depth changes by that edge's shift.", "With r²SCAN, VASP also relaxed the states that are stable or nearly so in a larger supercell, of 140 atoms whose images lie 12.2 Å apart, and corrected them likewise. That changed their energies by +0.05 eV at +2, −0.01 eV at +1 and +0.07 eV at 0. The results include those changes, while the structures and the relaxation that follows a capture are the first cell's. Any other charge takes the change of the nearest one that was repeated. Counting from the valence-band top, the first cell alone gave (+2/+1) at 0.62 eV; (+1/0) at 1.38 eV.", "At a charge of 0, it has 1 Ga at 2.13 Å and 3 N at 2.25 to 2.60 Å, and one N atom has moved 1.2 Å away from it. At a charge of +1, with one unpaired electron and 60% of the atoms' spin on one N, it has 3 N at 2.15 to 2.55 Å and 3 Ga at 2.21 to 2.56 Å, and one Ga atom has moved 1.1 Å away from it. At a charge of +2, it has 3 Ga at 2.28 to 2.46 Å and 3 N at 2.38 to 2.66 Å, and one N atom has moved 1.5 Å away from it, and two N have formed a bond of 1.59 Å.", "At a charge of +1 the defect can capture an electron from the conduction-band bottom, which frees 1.75 eV. The atoms then move, by 3.5 amu^½ Å in mass-weighted distance, and give 0.92 eV to phonons, so the emission peaks at 0.82 eV. Of that relaxation, 0.16 eV is the correction for the cell's size, mostly for the ions' polarisation beyond it. The motion and its forces are only those within the cell. By the forces that set off that motion, the phonons' mean energy is 63 meV, and so the Huang–Rhys factor is 15. That makes the band 0.57 eV wide at half its height in the cold, and 0.62 eV at 300 K. The two states' parabolas cross 0.18 eV up, which is the classical barrier to capture without light. Any error in HSE06's gap passes into these energies. Stiff modes rule the phonons' mean energy, so the Huang–Rhys factor is a lower bound. In our tests of an earlier version of this method in GaN, emission peaks were 0.15 to 0.9 eV too low, or 4 to 26% of its gap.", "The level (+2/+1) lies inside r²SCAN's own valence band, and would leave the gap if it moved with that edge to HSE06's. HSE06 often makes so wide a gap too narrow, by a few tenths of an eV or, in the widest, by over 2 eV, so levels may lie further from one edge or both than is given, and one just inside the true gap may be missed. The edges' error also passes into the formation energies of charged states, and of those with a shallow or localised carrier.", "The chemical potentials rest on energies at 0 K in r²SCAN, by our DFT code, of the elements, the host and any competing phases, each relaxed within its symmetry and searched for lower magnetic states in small cells. Those phases were picked from lists of known and predicted crystals by earlier calculations and learned potentials' estimates, so one may have been missed. Unmeasured cells that seem to be only the host with a little of the guest weren't counted."], "on HSE06": ["Our DFT code then relaxed the perfect cell and three of the defect's structures in HSE06, on the same lattice. The perfect cell's atoms hardly moved. The valence-band top and the gap of 3.21 eV are HSE06's by our DFT code for the crystal's own cell, whose atoms were relaxed likewise, but on a k-mesh and with its symmetry kept. That hardly changed the gap.", "At each structure's end our DFT code searched for a lower electronic state, with the net spin free. The atoms were held in that search, so it can miss a state that is lower only once they have moved. For the states that count it found none more than 0.03 eV lower.", "With r²SCAN, VASP also relaxed the states that are stable or nearly so in a larger supercell, of 140 atoms whose images lie 12.2 Å apart, and corrected them likewise. That changed their energies by +0.05 eV at +2, −0.01 eV at +1 and +0.07 eV at 0. HSE06 wasn't run in that cell, and its energies at those charges are given the same changes. Any other charge takes the change of the nearest one that was repeated.", "As the Fermi level rises through the gap, the defect's charge goes from +2 to +1, then 0. (+2/+1) lies 0.72 eV above the valence-band top and 2.50 eV below the conduction-band bottom. (+1/0) lies 1.37 eV above the valence-band top and 1.84 eV below the conduction-band bottom. No negative state was found to be stable in the gap.", "Counting from the valence-band top, the study from r²SCAN's energies, in the same gap, has (+2/+1) at 0.55 eV; (+1/0) at 1.47 eV.", "At a charge of 0, it has 1 Ga at 2.14 Å and 3 N at 2.23 to 2.61 Å, and one N atom has moved 1.2 Å away from it. At a charge of +1, with one unpaired electron and 60% of the atoms' spin on one N, it has 3 N at 2.12 to 2.55 Å and 3 Ga at 2.22 to 2.55 Å, and one Ga atom has moved 1.1 Å away from it. At a charge of +2, it has 3 Ga at 2.31 to 2.45 Å and 5 N at 2.36 to 2.79 Å, and one N atom has moved 1.5 Å away from it, and two N have formed a bond of 1.58 Å.", "The defect's own relaxation in HSE06 gained 0.04 eV at +2, 0.01 eV at +1 and 0.02 eV at 0.", "At a charge of +1 the defect can capture an electron from the conduction-band bottom, which frees 1.84 eV. The atoms then move, by 3.5 amu^½ Å in mass-weighted distance, and give 1.05 eV to phonons, so the emission peaks at 0.79 eV. Of that relaxation, 0.16 eV is the correction for the cell's size, mostly for the ions' polarisation beyond it. The motion and its forces are only those within the cell. By the forces that set off that motion, the phonons' mean energy is 65 meV, and so the Huang–Rhys factor is 16. That makes the band 0.62 eV wide at half its height in the cold, and 0.67 eV at 300 K. The two states' parabolas cross 0.15 eV up, which is the classical barrier to capture without light. Any error in HSE06's gap passes into these energies. Stiff modes rule the phonons' mean energy, so the Huang–Rhys factor is a lower bound. This hybrid's light, as it's calculated here, wasn't checked against measurement.", "HSE06 often makes so wide a gap too narrow, by a few tenths of an eV or, in the widest, by over 2 eV, so levels may lie further from one edge or both than is given, and one just inside the true gap may be missed.", "The search can miss holes that are trapped on separate anions, and the hybrid was given a further start for them only where its notes say so, on one choice of atoms. So a state with several holes may lie lower than any here, by some tenths of an eV or more, which would move or add levels on the valence band's side."], "on DD-RSH-CAM": ["Our DFT code then relaxed the perfect cell and three of the defect's structures in DD-RSH-CAM, on the same lattice. The perfect cell's atoms hardly moved. The valence-band top and the gap of 3.63 eV are DD-RSH-CAM's by our DFT code for the crystal's own cell, whose atoms were relaxed likewise, but on a k-mesh and with its symmetry kept. That hardly changed the gap. DD-RSH-CAM's share of exact exchange falls from 100% at short range to 18% at long range, which is the inverse of the crystal's electronic permittivity, and is half way between at 0.3 Å.", "At each structure's end our DFT code searched for a lower electronic state, with the net spin free. The atoms were held in that search, so it can miss a state that is lower only once they have moved. For the states that count it found none more than 0.03 eV lower.", "With r²SCAN, VASP also relaxed the states that are stable or nearly so in a larger supercell, of 140 atoms whose images lie 12.2 Å apart, and corrected them likewise. That changed their energies by +0.05 eV at +2, −0.01 eV at +1 and +0.07 eV at 0. DD-RSH-CAM wasn't run in that cell, and its energies at those charges are given the same changes. Any other charge takes the change of the nearest one that was repeated.", "As the Fermi level rises through the gap, the defect's charge goes from +2 to +1, then 0. (+2/+1) lies 0.98 eV above the valence-band top and 2.66 eV below the conduction-band bottom. (+1/0) lies 1.83 eV above the valence-band top and 1.81 eV below the conduction-band bottom. No negative state was found to be stable in the gap.", "Counting from the valence-band top, the study from r²SCAN's energies, in HSE06's gap of 3.2 eV, has (+2/+1) at 0.55 eV; (+1/0) at 1.47 eV. That puts (+2/+1) 2.66 eV and (+1/0) 1.75 eV below HSE06's conduction-band bottom.", "At a charge of 0, it has 1 Ga at 2.14 Å and 3 N at 2.23 to 2.60 Å, and one N atom has moved 1.2 Å away from it. At a charge of +1, with one unpaired electron and 62% of the atoms' spin on one N, it has 3 N at 2.12 to 2.55 Å and 3 Ga at 2.22 to 2.55 Å, and one Ga atom has moved 1.1 Å away from it. At a charge of +2, it has 3 Ga at 2.31 to 2.45 Å and 5 N at 2.36 to 2.79 Å, and one N atom has moved 1.5 Å away from it, and two N have formed a bond of 1.58 Å.", "The defect's own relaxation in DD-RSH-CAM gained 0.04 eV at +2, 0.02 eV at +1 and 0.02 eV at 0.", "At a charge of 0 the defect can capture a hole from the valence-band top, which frees 1.83 eV. The atoms then move, by 3.5 amu^½ Å in mass-weighted distance, and give 0.92 eV to phonons, so the emission peaks at 0.91 eV. Of that relaxation, 0.16 eV is the correction for the cell's size, mostly for the ions' polarisation beyond it. The motion and its forces are only those within the cell. By the forces that set off that motion, the phonons' mean energy is 61 meV, and so the Huang–Rhys factor is 15. That makes the band 0.56 eV wide at half its height in the cold, and 0.61 eV at 300 K. The two states' parabolas cross 0.23 eV up, which is the classical barrier to capture without light. Any error in DD-RSH-CAM's gap passes into these energies. Stiff modes rule the phonons' mean energy, so the Huang–Rhys factor is a lower bound. This hybrid's light, as it's calculated here, wasn't checked against measurement.", "The search can miss holes that are trapped on separate anions, and the hybrid was given a further start for them only where its notes say so, on one choice of atoms. So a state with several holes may lie lower than any here, by some tenths of an eV or more, which would move or add levels on the valence band's side."]}, "run_times": ["HSE06 single point, with a search for lower states, in our DFT code (72 atoms): 183 s on 8 vCPUs (AMD EPYC).", "HSE06 relaxation, with a search for lower states, in our DFT code, 2 runs (72 to 73 atoms): 93 to 599 s each on 8 vCPUs (AMD EPYC, Intel Xeon).", "HSE06 band edges of the host in our DFT code (4 atoms): 6 s on 16 vCPUs (AMD EPYC).", "HSE06 relaxation of the host's own cell in our DFT code (4 atoms): 14 s on 8 vCPUs (Intel Xeon).", "HSE06 band edges of the host in our DFT code (4 atoms): 13 s on 8 vCPUs (AMD EPYC).", "HSE06 relaxation, with a search for lower states, in our DFT code, 3 runs (73 atoms): 15 to 16 s each on one H200.", "DD-RSH-CAM single point, with a search for lower states, in our DFT code (72 atoms): 326 s on 8 vCPUs (AMD EPYC).", "DD-RSH-CAM relaxation, with a search for lower states, in our DFT code, 2 runs (72 to 73 atoms): 157 to 567 s each on 8 vCPUs (AMD EPYC).", "DD-RSH-CAM band edges of the host in our DFT code (4 atoms): 7 s on 16 vCPUs (AMD EPYC).", "DD-RSH-CAM relaxation of the host's own cell in our DFT code (4 atoms): 15 s on 8 vCPUs (AMD EPYC).", "DD-RSH-CAM band edges of the host in our DFT code (4 atoms): 21 s on 8 vCPUs (Intel Xeon).", "DD-RSH-CAM relaxation, with a search for lower states, in our DFT code, 3 runs (73 atoms): 19 to 34 s each on one H200.", "HSE06 single point, with a search for lower states, in our DFT code (73 atoms): 8 s on one H200.", "DD-RSH-CAM single point, with a search for lower states, in our DFT code (73 atoms): 18 s on one H200.", "HSE06 single point of a reference in our DFT code (1 atoms): 11 s on 8 vCPUs (AMD EPYC).", "r²SCAN single point, with a search for lower states, in our DFT code, 4 runs (72 to 73 atoms): 39 to 127 s each on 8 vCPUs (AMD EPYC, Intel Xeon).", "r²SCAN single point of a reference in our DFT code (1 atoms): 6 s on 8 vCPUs (AMD EPYC).", "G₀W₀ of the host in our DFT code (4 atoms): 4 s on 32 vCPUs (AMD EPYC).", "G₀W₀ of a doped supercell in our DFT code (73 atoms): 44 s on 16 vCPUs (AMD EPYC)."]}